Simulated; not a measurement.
{"formula": "YBi2O4Cl", "space_group": "P4/mmm", "property": "dielectric response", "method": {"name": "r²SCAN perturbation theory, at 0 K", "program": "dft", "known_error": "In our tests of r²SCAN on salts of Pb or Bi, without spin–orbit coupling, the static permittivity was typically 17% from the measured one and up to 68% (12 crystals), and no electronic permittivity under 10 was compared with a measurement."}, "notes": ["The indices and the reflectance, at normal incidence, hold well below the gap and above the vibrations, and the polarisability is by Clausius and Mossotti's relation. A single permittivity is a mean over directions, and the single index and the reflectance follow from the mean electronic permittivity. The principal indices are listed lowest first, and the birefringence is their spread.", "Tensors have x along a and y in the plane of a and b, and a Born tensor is that of the atom at its site's listed position, with a row for each direction of the field.", "The listed frequencies are harmonic, at Γ and transverse, with each degenerate set given once. Stability away from Γ wasn't calculated.", "The remaining notes are on the crystal's structure and ground state.", "The gap in r²SCAN is typically 20 to 30% too narrow, by our tests.", "With spin–orbit coupling a gap in r²SCAN is usually too narrow, so it needn't be nearer the real one than the gap without."], "caution": "Some of these results are doubtful; see the notes after them.", "structure": {"cell": {"a": 3.86, "c": 8.981}, "sites": [["Y", "1a", 0, 0, 0], ["Bi", "2h", 0.5, 0.5, 0.2773], ["O", "4i", 0, 0.5, 0.1538], ["Cl", "1b", 0, 0, 0.5]], "relaxed_in": "r²SCAN", "starting_structure": "a measured one from the Crystallography Open Database"}, "values": {"static_permittivity": 24.2, "electronic_permittivity": 5.06, "ionic_permittivity": 19.1, "refractive_index": 2.25, "principal_refractive_indices": [2.151, 2.299, 2.299], "birefringence": 0.148, "reflectance_below_the_gap": 0.148, "electronic_polarisability_Å3_per_formula_unit": 18.4, "static_permittivity_tensor": [[28.2, 0, 0], [0, 28.2, 0], [0, 0, 16.1]], "electronic_permittivity_tensor": [[5.28, 0, 0], [0, 5.28, 0], [0, 0, 4.62]], "born_charges_e": [{"site": "Y", "mean": 4.08, "tensor": [[3.65, 0, 0], [0, 3.65, 0], [0, 0, 4.93]]}, {"site": "Bi", "mean": 4.21, "tensor": [[4.98, 0, 0], [0, 4.98, 0], [0, 0, 2.68]]}, {"site": "O", "mean": -2.66, "tensor": [[-3.74, 0, 0], [0, -2.12, 0], [0, 0, -2.11]]}, {"site": "Cl", "mean": -1.86, "tensor": [[-1.88, 0, 0], [0, -1.88, 0], [0, 0, -1.83]]}], "infrared_active_frequencies_cm-1": [94, 110, 134, 242, 285, 435, 470], "permittivity_that_each_adds": [8.16, 3.01, 0.18, 0.01, 6.56, 0.81, 0.36], "other_optical_frequencies_cm-1": [57, 125, 278, 316, 432, 468, 549], "highest_polar_longitudinal_frequency_cm-1": 554}, "ground_state": {"method": "r²SCAN", "program": "dft", "energy_above_hull_meV_per_atom": 0, "magnetic_order": "none"}, "notes_on_the_results": {"notes": ["The k-mesh may be coarse for the vibrations. It wasn't refined further, since a small error in their forces would change the static permittivity by under 4%.", "Of the 19.1 that the ions add to the mean permittivity, 8.16 comes from the vibration at 94 cm⁻¹ (kinetic energy 88% Cl and 11% Bi), 6.56 from that at 285 cm⁻¹ (83% O and 13% Y) and 3.01 from that at 110 cm⁻¹ (89% Cl). The polar vibrations' mean frequency, weighted by what each adds and taken over inverse squares, is 123 cm⁻¹.", "The lowest optical vibration's kinetic energy is 96% Bi, and the highest one's 96% O.", "The structure's symmetry forbids piezoelectricity."]}, "run_times": {"this_property": ["r²SCAN DFPT Γ-point phonons, permittivity and Born charges with their ground state (8 atoms, 100 k-points, further k-points of its own for the field's response): 18 s on 16 vCPUs (AMD EPYC)."]}}